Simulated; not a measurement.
{"formula": "Pb2HgCrO6", "space_group": "P-1", "property": "surface energy and band edges", "of": {"face": "(0 1 0)", "termination": "O, with O at 0.58 Å and CrO at 1.20 Å beneath it as cut"}, "method": {"name": "r²SCAN+rVV10 on a slab, with HSE06 for the band edges that are marked so", "program": "dft", "known_error": "In our tests on ten faces, ionisation energies were on average 0.4 eV off in HSE06 and 0.8 in r²SCAN, and up to 1.1 and 1.7 too low (MgO), and seven faces' affinities 0.3 and 0.4 eV off on average, and up to 0.9 and 1.2; the surface energy is untested."}, "notes": ["Layers, chains or molecules can stay where the learned potential left them, with forces under the limit, so the outer atoms' moves are unsure.", "The cut breaks 4.1 Pb–O (2.66 Å) bonds per nm², besides 4.1 Pb–O (2.90 Å) contacts, for the two new faces together.", "The slab is bare and stoichiometric. A learned potential (PET-OMat) chose its cut and starting positions, from which r²SCAN+rVV10 relaxed it, with its middle held. A reconstruction may have been missed.", "The remaining notes are on the crystal's structure and ground state.", "The gap in r²SCAN+rVV10 is typically 20 to 30% too narrow, by our tests."], "caution": "Some of these results are doubtful; see the notes after them.", "values": {"surface_energy_J_per_m2": 0.33, "ionisation_energy_eV": 6.46, "electron_affinity_eV": 4.47, "ionisation_energy_hse06_eV": 6.83, "electron_affinity_hse06_eV": 4.07, "gap_at_face_eV": 1.98, "tensile_surface_stress_averaged_over_directions_N_per_m": 0.1, "outer_atoms_move_out_from_slab_middle_A": {"O": -0.16}}, "structure": {"cell": {"a": 6.474, "b": 7.152, "c": 7.609, "alpha": 91.83, "beta": 92.36, "gamma": 111.58}, "sites": [["Pb", "2i", 0.1787, 0.2487, 0.3932], ["Pb", "2i", 0.221, 0.2453, 0.8657], ["Hg", "2i", 0.3134, 0.7999, 0.3669], ["Cr", "2i", 0.2995, 0.7351, 0.8519], ["O", "2i", 0.0537, 0.8906, 0.3678], ["O", "2i", 0.1622, 0.8898, 0.8701], ["O", "2i", 0.1584, 0.5501, 0.7097], ["O", "2i", 0.326, 0.6379, 0.0395], ["O", "2i", 0.4181, 0.2735, 0.625], ["O", "2i", 0.45, 0.1482, 0.2163]], "relaxed_in": "r²SCAN+rVV10", "starting_structure": "a measured one from the Crystallography Open Database", "slab": {"atoms": 60, "thickness_A": 19.9, "surface_cell": {"a": 6.47, "b": 7.61, "gamma": 87.6}}}, "ground_state": {"method": "r²SCAN+rVV10", "program": "dft", "energy_above_hull_meV_per_atom": 0, "magnetic_order": "none"}, "notes_on_the_results": {"notes": ["The surface stress isn't converged with thickness: a thinner slab gives -0.2 N/m.", "The values leave out spin–orbit coupling, which takes the crystal's gap from 1.98 to 2.00 eV, and can move both band edges."]}, "run_times": {"this_property": ["The learned potential PET-OMat, first guess at the structure, which DFT may not use (20 atoms): 13 s on 4 vCPUs (AMD EPYC).", "The learned potential PET-OMat, screening and relaxations of candidate slabs, 3 runs (at most 128 atoms): from 2.1 min (1 face) to 12 min (16 faces) on 16 vCPUs (AMD EPYC), summing to 18 min.", "r²SCAN+rVV10 relaxation in a fixed cell, 6 runs (cell with vacuum): from 39 s (60 atoms, 9 k-points, 9 steps) to 1.9 min (100 atoms, 6 k-points, 6 steps) on 16 vCPUs, summing to 8.3 min.", "r²SCAN+rVV10 single point, 12 runs: from 9 s (20 atoms, 48 k-points) to 96 s (60 atoms, 12 k-points, cell with vacuum) on 16 vCPUs (Intel Xeon), summing to 7.5 min.", "r²SCAN+rVV10 single point with band energies, 4 runs: from 8 s (20 atoms, 36 k-points, bands at 1 k-point) to 2.5 min (100 atoms, 8 k-points, bands at 17 k-points, cell with vacuum) on 16 vCPUs, summing to 4.5 min.", "r²SCAN+rVV10 single point with band energies (20 atoms, 24 k-points, bands at 1 k-point): 23 s on 4 vCPUs (Intel Xeon).", "HSE06 single point with band energies (20 atoms, 36 k-points, bands at 4 k-points): 51 s on 16 vCPUs (Intel Xeon).", "HSE06 single point, 3 runs (4 k-points, cell with vacuum): from 55 s (40 atoms) to 2.2 min (60 atoms) on 16 vCPUs (Intel Xeon), summing to 4.2 min.", "Together these used 11 vCPU-hours.", "These runs were for 3 cuts of its faces together."]}}